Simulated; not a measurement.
{"formula": "ScGeSbO6", "space_group": "P4_2nm", "property": "doping limits", "method": {"name": "r²SCAN supercells of the charged native defects, at one k-point, corrected for their size, and set against HSE06's band edges", "program": "VASP 6.6.1, with our DFT code for the band edges and the permittivity, and pydefect 0.10.1 for the correction", "known_error": "Where two crystals' limits differed by 0.75 eV or more, the one with the lower value had reached the higher measured carrier density in 26 of 26 p-type pairs, mostly against three oxides, and 36 of 47 n-type ones, and in wide gaps the limits can be too hopeful by 0.7 eV or more."}, "notes": ["The limits are from vacancies of Sc, Ge, Sb and O; interstitial Sc, Ge, Sb and O; the antisites O on Sc, O on Sb, O on Ge, Sc on O, Sb on O, Sb on Sc, Sb on Ge, Ge on O, Ge on Sc, Sc on Sb, Sc on Ge and Ge on Sb. Net charges are in brackets, with any spin. With its electrons paired, each is taken at its usual charges, or, if it has none, at growing charges of both signs, up to one that is too great for it, and beyond 4 only as far as its ions' full charges lead. Unpaired electrons are tried where one of those states has a level for them. A listed state needn't be the defect's stable one anywhere in the gap, and at a high charge may include carriers that the host traps beside it. The supercell has 90 atoms, and its images lie 10.3 Å apart. There, at one mean-value k-point, away from Γ, VASP relaxed 201 defect structures with PBEsol, and then, with r²SCAN, each defect's best at each charge that it held. A relaxation stops, often at its first step in the second functional, once it is predicted to gain under 4 meV more in the first or 8 meV in the second, and that gain is counted. One that runs out of steps may have up to 50 meV left. The size correction (after Kumagai and Oba) uses a static permittivity of 12.4 to 14.9 by axis.", "A limit is the Fermi level at which the first of these native defects costs nothing, and says nothing of whether a dopant dissolves or is shallow.", "The remaining notes are on the crystal's structure and ground state.", "The gap in r²SCAN is typically 20 to 30% too narrow, by our tests."], "caution": "Some of these results are doubtful; see the notes after them.", "structure": {"cell": {"a": 4.631, "c": 9.16}, "sites": [["Sc", "2a", 0, 0, 0], ["Ge", "2a", 0, 0, 0.332], ["Sb", "2a", 0, 0, 0.6668], ["O", "4c", 0.184, 0.184, 0.4934], ["O", "4c", 0.1955, 0.1955, 0.1784], ["O", "4c", 0.2069, 0.2069, 0.8257]], "relaxed_in": "r²SCAN", "starting_structure": "a calculated one from the Alexandria database"}, "values": {"host_band_gap_eV": 3.79, "p_type_limit_above_valence_band_eV": 2.16, "n_type_limit_below_conduction_band_eV": 0.75, "growth_for_these_limits": "the best for each doping"}, "ground_state": {"method": "r²SCAN", "program": "our DFT code", "energy_above_hull_meV_per_atom": 48, "magnetic_order": "none"}, "notes_on_the_results": {"notes": ["Aligned by the mean electrostatic potential, HSE06's valence-band top lies 0.85 eV below r²SCAN's, and its conduction-band bottom 0.33 eV above r²SCAN's, whose gap is 2.61 eV with the supercell's settings. These values leave out spin–orbit coupling, which hardly changes the ground state's gap. The chemical potentials are bounded by the crystal's competing phases, calculated in our DFT code with r²SCAN at 0 K, and by O₂ at 1000 K and 1 bar, with free energies from CODATA and the NIST-JANAF tables. Any lower form of its own formula is ignored. These energies put the crystal 36 meV per atom above its competing phases of other formulas, so it is taken as level with them, which narrows the chemical potentials' range or fixes them.", "p-type limit: 2.16 eV, counted from the valence-band top into the gap. With the Fermi level there, Sb on Ge (+) costs nothing. This is with chemical potentials, counted from the elements at 0 K, of −8.14 eV for Sc, −3.25 eV for Ge, −2.80 eV for Sb and −1.10 eV for O, in equilibrium with O₂ gas at 1000 K and 1 bar, solid GeO₂ from the Materials Project, solid ScSbO₄ from OQMD and solid Sc₂Ge₂O₇ from the Materials Project. The limit depends on how stable solid ScSbO₄ really is, for which only a predicted structure was used.", "In that growth, with the Fermi level at the valence-band top, the formation energies, in the order in which the donors would pin it, are −2.16 eV for Sb on Ge (+), −1.97 eV for Ge on Sc (+), −3.71 eV for Sb on Sc (2+), −2.70 eV for interstitial Ge (4+), −1.28 eV for the O vacancy (2+), −0.48 eV for Sb on Sc (+, spin 1/2), −2.02 eV for Sb on O (5+), −1.74 eV for interstitial Sb (5+), −1.00 eV for Ge on O (4+), −0.73 eV for interstitial Sc (3+), −0.26 eV for Sc on O (5+), 0.00 eV for Sb on O (4+, spin 1/2), 0.62 eV for Sc on O (4+, spin 1/2), 0.75 eV for interstitial Sb (4+, spin 1/2), 0.64 eV for interstitial Ge (3+, spin 1/2), 1.40 eV for Ge on O (3+, spin 1/2), 1.85 eV for Sc on O (3+), 1.96 eV for Sb on O (3+), 0.71 eV for the O vacancy (+, spin 1/2), 2.71 eV for interstitial Sb (3+), 2.88 eV for interstitial Sc (2+, spin 1/2), 3.48 eV for interstitial Ge (2+), 3.50 eV for Ge on O (2+), 4.09 eV for Sc on O (2+, spin 1/2), 4.36 eV for Sb on O (2+, spin 1/2), 6.52 eV for interstitial Sb (2+, spin 1/2), 7.17 eV for O on Sc (2+, spin 1/2), 6.21 eV for Sc on O (+), 6.59 eV for Ge on O (+, spin 1/2), 6.98 eV for Sb on O (+), 7.75 eV for O on Sc (+) and 9.61 eV for O on Sb (+, spin 2). For Ge on O (6+) there is only a rough estimate from PBEsol, by which it would pin the Fermi level later. Sb on Ge (+) has 6 O at 1.98 Å, where Ge had 6 O at 1.91 Å.", "n-type limit: 0.75 eV, counted from the conduction-band bottom into the gap. With the Fermi level there, Sc on Ge (−) costs nothing. This is with chemical potentials, counted from the elements at 0 K, of −6.91 eV for Sc, −1.53 eV for Ge, −0.57 eV for Sb and −1.96 eV for O, in equilibrium with solid GeO₂ from the Materials Project, solid ScSbO₄ from OQMD, solid SbO₂ from the Materials Project and solid Sb₂O₃ from the Materials Project. The limit depends on how stable solid ScSbO₄ really is, for which only a predicted structure was used.", "In that growth, with the Fermi level at the conduction-band bottom, the formation energies, in the order in which the acceptors would pin it, are −0.75 eV for Sc on Ge (−), −0.81 eV for Sc on Sb (2−), −0.31 eV for Ge on Sb (−), 0.74 eV for the Sc vacancy (3−), 1.58 eV for the Ge vacancy (4−), 2.81 eV for the Sb vacancy (5−), 1.82 eV for interstitial O (2−), 4.12 eV for the Sb vacancy (4−, spin 1/2), 8.09 eV for O on Sb (7−), 1.16 eV for Sb on Ge (−), 3.56 eV for the Ge vacancy (3−, spin 1/2), 7.09 eV for O on Sb (5−), 5.80 eV for O on Ge (4−), 3.03 eV for the Sc vacancy (2−, spin 1/2), 6.62 eV for O on Sb (4−, spin 1/2), 5.35 eV for O on Sc (3−), 6.50 eV for O on Ge (3−, spin 1/2), 7.71 eV for O on Sb (3−, spin 1), 10.33 eV for Ge on O (4−), 2.67 eV for Sc on Sb (−, spin 1/2), 8.78 eV for Sb on O (3−), 6.06 eV for O on Sc (2−, spin 1/2), 9.44 eV for Sc on O (3−), 3.26 eV for interstitial O (−, spin 1/2), 7.75 eV for Ge on O (2−), 7.75 eV for O on Ge (2−), 9.23 eV for O on Sb (2−, spin 1/2), 9.27 eV for Sc on O (2−, spin 1/2), 7.78 eV for O on Sc (−), 7.86 eV for Ge on O (−, spin 1/2), 8.45 eV for Sb on O (−), 8.62 eV for Sc on O (−), 9.79 eV for O on Ge (−, spin 1/2) and 11.34 eV for O on Sb (−, spin 1). Where a defect costs more at a greater charge, by these energies it never takes that charge with the Fermi level in the gap. For O on Sc (5−) there is only a rough estimate from PBEsol, by which it would pin the Fermi level later. Sc on Ge (−) has 6 O at 2.06 to 2.08 Å, where Ge had 6 O at 1.91 Å.", "HSE06 often falls short in a gap this wide. DD-RSH-CAM, a hybrid whose exact exchange follows the crystal's screening in r²SCAN, puts the band edges 5.1 eV apart, by our DFT code and without spin–orbit coupling. In oxides that is often 0.5 eV or more too wide. With its edges in place of HSE06's, the same defects would give a p-type limit of 3.14 eV and an n-type limit of 1.08 eV. In our tests on four oxides and nitrides, published n-type limits lay within about 0.2 eV of DD-RSH-CAM's, and three p-type ones between the two hybrids'.", "O on Sc (3+), O on Sb (3+), O on Sb (2+), O on Ge (2+), O on Ge (+), Sb on O (7+) and Sb on O (6+) are left out, since each doesn't hold that charge here, and takes electrons from the valence band or from distant atoms. O on Sb (6−), O on Ge (6−), O on Ge (5−), Sb on O (2−), Ge on O (3−), Ge on Sc (−), Ge on Sb (3−) and Ge on Sb (2−) are left out, since each doesn't hold that charge here, and gives electrons to the conduction band or to distant atoms. Whether a defect holds a charge was tested only in PBEsol or r²SCAN, so a state that is left out might be held with the Fermi level between r²SCAN's band edge and HSE06's. A hole or an electron in a wide orbital that is made of a band's own states is taken to move with that band's edge from r²SCAN to HSE06. The formation energies above include that change, which is 0.33 eV for interstitial Sc (2+, spin 1/2), 0.33 eV for interstitial Sb (2+, spin 1/2), 0.33 eV for interstitial Ge (3+, spin 1/2) and 0.85 eV for Sc on Sb (−, spin 1/2).", "The remaining notes are on the crystal's structure and ground state.", "The crystal lies 48 meV per atom above another structure of this formula, one from our own calculations in space group P321."]}, "run_times": {"this_property": ["Our DFT code, r²SCAN single point (18 atoms, 75 k-points): 6 s on 4 vCPUs (AMD EPYC).", "Our DFT code, HSE06 single point (18 atoms, 75 k-points): 30 s on 16 vCPUs (AMD EPYC).", "Our DFT code, r²SCAN single point with band energies (18 atoms, 128 k-points, bands at 4 k-points): 9 s on 4 vCPUs (AMD EPYC).", "Our DFT code, r²SCAN DFPT Γ-point phonons, permittivity and Born charges with their ground state (18 atoms, 64 k-points, further k-points of its own for the field's response): 41 s on 16 vCPUs (AMD EPYC).", "pydefect, finite-size charge corrections, 272 runs: 2 to 4 s each on 4 vCPUs, summing to 9.3 min.", "Our DFT code, r²SCAN DFPT permittivity and Born charges with their ground state (18 atoms, 64 k-points, further k-points of its own for the field's response): 14 s on 16 vCPUs (AMD EPYC).", "Our DFT code, RPA@r²SCAN dielectric matrix at one q-point with its ground state (18 atoms, 4 k-points, 820 empty bands, 150 eV screening cutoff): 9 s on 16 vCPUs (AMD EPYC).", "Our DFT code, DD-RSH-CAM single point (18 atoms, 75 k-points): 25 s on 16 vCPUs (AMD EPYC).", "Its runs, timed or not, include those on the perfect crystal, and any on an element, but not those behind its hull of competing phases."]}}